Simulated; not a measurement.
{"formula": "FeRh6Ir", "space_group": "P4/mmm", "property": "plasma frequency and Fermi velocity", "method": {"name": "r²SCAN", "program": "The DFT code and BoltzTraP2 26.3.1", "known_error": "In our tests on 28 metals, its plasma frequencies missed the measured ones by 13% in the median and were mostly too high, most of all in the magnets Fe and FeSn, at 1.7 and 2.6 times the measured."}, "notes": ["BoltzTraP2 interpolated the bands from 11835 irreducible k-points. The sums over the Fermi surface are at 300 K, without spin–orbit coupling. The plasma frequency is Drude's, unscreened. All electrons are taken to have one mean free path λ, which isn't calculated. Correlations that make electrons heavier are left out.", "These are the figures of the magnetic order that is given, and can change much with that order.", "The remaining notes are on the crystal's structure and ground state.", "r²SCAN puts the magnetic metals Cr, Fe and Co too low in energy beside many of their compounds, so one that has been made can seem unstable, most of all where that element is among its competing phases.", "A non-collinear magnetic order, of which none was calculated, may be lower.", "r²SCAN can give a metal moments that are too large, or that the real one lacks, and can choose the wrong order."], "structure": {"cell": {"a": 5.36, "c": 3.8}, "sites": [["Fe", "1a", 0, 0, 0], ["Rh", "2f", 0, 0.5, 0], ["Rh", "4k", 0.2497, 0.2497, 0.5], ["Ir", "1c", 0.5, 0.5, 0]], "relaxed_in": "r²SCAN", "starting_structure": "a calculated one from the Alexandria database"}, "values": {"plasma_frequency_eV": 4.93, "rms_fermi_velocity_1e5_m_per_s": 4.05, "resistivity_times_mean_free_path_1e-16_ohm_m2": 9.04, "lowest_plasma_frequency_eV": 4.66, "highest_plasma_frequency_eV": 5.07, "resistivity_times_mean_free_path_along_best_axis_1e-16_ohm_m2": 8.9, "resistivity_times_mean_free_path_along_worst_axis_1e-16_ohm_m2": 9.33}, "ground_state": {"method": "r²SCAN", "program": "dft", "energy_above_hull_meV_per_atom": 23, "magnetic_order": "antiferromagnetic"}, "notes_on_the_results": {"notes": ["The plasma frequency is 5.07 eV in the ab plane and 4.66 along c, with a root mean square of 4.93. On their own k-mesh, these sums have 0.78 states per eV and atom at the Fermi level.", "The resistivity times λ is 8.90 × 10⁻¹⁶ Ω m² in the ab plane and 9.33 along c, with a harmonic mean of 9.04.", "The remaining notes are on the crystal's structure and ground state.", "The crystal lies 23 meV per atom above another structure of this formula, one built by analogy with a form of ScRh₆Ir, in space group Fm-3m."]}, "run_times": {"this_property": ["r²SCAN single point with band energies, 66 runs (16 atoms, 8×8×8 k-mesh, spin-polarised): from 16 s (bands at 40 k-points) to 3.0 min (bands at 323 k-points) on 16 vCPUs, summing to 79 min.", "BoltzTraP2, band interpolation and Boltzmann transport, 5 runs (16 atoms): from 6 s (28 bands, 40 irreducible k-points) to 28 s (30 bands, 1,503 irreducible k-points) on 4 vCPUs (Intel Xeon), summing to 61 s.", "BoltzTraP2, band interpolation and Boltzmann transport, 2 runs (16 atoms, 30 bands): 2.6 min (4,531 irreducible k-points) and 19 min (11,835 irreducible k-points) on 32 vCPUs.", "Together these used 33 vCPU-hours."]}}